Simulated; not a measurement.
{"material": "amorphous SiO₂/largely crystalline HfO₂ with an oxide layer of 50% Ca and 50% Zr", "family": "dipole layers between amorphous silica and largely crystalline hafnia", "design": {"dopant": "Zr", "codopant": "Ca", "share": 50}, "added_cations_1e14_per_cm2": {"Ca": 3.63, "Zr": 3.63}, "method": "Learned potentials made this structure. NEP89 quenched the two films, and PET-MAD relaxed them, and then, with every mass set to 25 u, melted the middle of the stack at 5000 K, held it at 3200 K for 4.5 ps, cooled it to 1400 K in 9 ps and then to 100 K, and relaxed it. r²SCAN at 500 eV (PAW, Γ point, dipole correction) then relaxed it for up to 12 steps, towards 0.12 eV/Å. Atoms tagged 0 stayed where the potentials put them, and those tagged 2 moved as one body. The undoped stacks' and crystalline oxides' values were calculated beforehand in the DFT code, with the same PAW files. A threshold shift is the vacuum step of a blank, which is the same stack with a layer of HfO₂, less this stack's.", "check_against_measurements": "This method missed its check: for six elements, differences between mean shifts were 0.32 V off, where 0.25 was allowed and predicting no change gives 0.44. That supports a large change's direction, and not its size. The other quantities are unchecked. No measured shift was compared for Ca. No measured shift was compared for Zr.", "limits": "There is no silicon channel, gate metal or fixed charge, and the layer was put at the interface by hand. The potentials have no explicit long-range electrostatics. PET-MAD's energies favour large dipoles more than r²SCAN's do, so it probably exaggerates differences between layers. The slab's free faces can set its gap. The melt's height is fixed by an assumed volume for each oxide, which the added thickness mostly repeats.", "note": "This is one small glass. Its step scatters from glass to glass by 0.6 to 1.2 V, depending on the layer, so only the mean of many is a prediction. A state's shares are as the DFT code divides it among the atoms, and another division would give other shares.", "zero_of_the_shifts": "The blank only adds HfO₂ to HfO₂, which should shift nothing, yet its vacuum step lies 0.26 ± 0.05 V from that of the stack with no layer, for an unknown cause. So the zero of these shifts is unsure by about that much, and those from the blank were mostly more negative than the measured ones.", "threshold_shift_of_all_cells_V": {"mean": -0.482, "standard_error": 0.075, "cells": 127, "mean_from_the_stack_with_no_layer": -0.213}, "r2SCAN": {"vacuum_step_hafnia_less_silica_eV": -0.823, "slab_gap_eV": 3.943, "highest_filled_state_shares": {"Si": 0.01, "O": 0.94, "Hf": 0.01, "Zr": 0.0, "Ca": 0.03}, "lowest_empty_state_shares": {"Si": 0.02, "O": 0.32, "Hf": 0.0, "Zr": 0.64, "Ca": 0.02}, "threshold_shift_V": -0.705, "largest_force_left_eV_per_angstrom": 0.084, "dopants": {"Ca": {"effective_coordination_number": 4.85, "oxygen_bond_angstrom": 2.344, "share_of_its_oxygens_on_Si": 0.44, "share_of_its_oxygens_on_Hf": 0.5}, "Zr": {"effective_coordination_number": 4.84, "oxygen_bond_angstrom": 2.057, "share_of_its_oxygens_on_Si": 0.56, "share_of_its_oxygens_on_Hf": 0.28}}, "Si_O_Si_bridges": 42, "oxygens_on_one_Si": 12, "O_O_bonds": 0}, "structure_from_the_learned_potentials": {"cell_angstrom": [10.5, 10.5, 29.0], "elements": "Si O O O O O O O O O Si O Si O O Si Si Si O O O O Si O O O O O Si O O Si O O O Si Si O O O O O O O O Si O Si O O Si Si Si O Si Si Si Si O O Si O O Si O O O Si O O Si O O O Hf Hf Hf O O Hf Hf O O O O Hf O O O Hf O O Hf O O O Hf O O Hf Hf Hf O Hf O O O O Hf O Hf O O O Hf Hf O O O O Hf O Hf O Hf O O O O Hf O O O O O O O Hf O O O O Hf Hf O Zr O O O O O Ca Zr Zr Ca O O Ca O Zr O O O Ca", "tags": "10111111100010110000100100100100111111000100100010111111100011001100011121121111111122221112121212122121122122222111212221212212122211211121122211111111111111111111", "positions_angstrom": [[6.04, 5.805, 12.443], [1.604, 3.578, 8.683], [9.047, 1.708, 9.539], [0.449, 2.667, 10.923], [5.184, 7.055, 13.122], [8.099, 9.859, 10.076], [6.594, 0.539, 12.116], [5.56, 5.316, 10.962], [5.121, 8.926, 10.731], [5.848, 6.997, 9.046], [1.526, 3.075, 7.15], [8.261, 9.441, 5.419], [10.107, 1.321, 10.696], [1.726, 1.472, 7.085], [9.951, 7.063, 11.751], [8.718, 7.425, 12.711], [8.939, 3.014, 6.065], [4.393, 4.19, 7.092], [9.164, 0.213, 7.542], [5.529, 4.785, 6.034], [4.425, 0.894, 10.566], [5.599, 0.946, 6.248], [9.341, 0.075, 5.924], [5.833, 9.243, 16.126], [7.541, 5.536, 7.603], [2.897, 3.779, 6.487], [4.575, 2.11, 12.894], [0.413, 10.182, 5.663], [8.28, 0.438, 8.863], [2.327, 6.727, 12.902], [4.138, 5.215, 8.325], [7.196, 8.347, 6.051], [0.549, 4.884, 13.561], [8.018, 8.85, 12.466], [0.498, 0.065, 10.152], [10.392, 0.273, 15.425], [1.256, 9.308, 9.488], [5.816, 4.523, 13.469], [1.435, 9.415, 7.903], [3.192, 10.084, 6.014], [8.231, 4.339, 5.362], [9.236, 0.75, 11.957], [5.116, 2.912, 7.788], [6.744, 0.899, 8.577], [8.505, 6.844, 9.683], [7.1, 5.345, 6.044], [7.702, 2.66, 7.089], [7.386, 6.855, 8.547], [2.735, 9.353, 10.21], [7.171, 6.848, 5.364], [1.048, 3.994, 10.168], [4.72, 6.015, 9.665], [4.97, 0.73, 12.1], [0.007, 5.216, 9.886], [4.28, 9.943, 9.827], [10.034, 6.726, 10.182], [7.952, 10.263, 11.677], [1.708, 10.411, 6.646], [7.702, 8.119, 7.581], [9.097, 1.572, 5.273], [4.566, 3.446, 13.805], [3.179, 4.263, 13.638], [4.488, 10.1, 8.243], [6.295, 1.896, 7.386], [0.537, 7.873, 9.639], [10.394, 1.752, 16.196], [5.653, 8.899, 6.069], [4.717, 10.113, 6.634], [10.487, 3.394, 6.576], [2.071, 4.556, 11.295], [1.988, 5.121, 12.841], [3.567, 6.793, 10.448], [4.726, 5.906, 23.726], [1.19, 5.878, 20.036], [5.118, 5.969, 18.358], [6.165, 9.409, 22.2], [10.499, 2.362, 18.265], [6.587, 3.996, 17.787], [1.26, 4.104, 18.095], [7.863, 0.647, 19.615], [2.567, 7.712, 19.578], [5.038, 3.007, 15.296], [6.426, 2.458, 20.028], [6.429, 5.782, 19.971], [2.284, 5.908, 23.675], [0.914, 2.408, 22.194], [9.976, 9.408, 23.726], [5.05, 0.659, 21.908], [3.688, 6.031, 19.751], [5.12, 2.387, 18.464], [8.963, 9.376, 19.901], [10.299, 7.658, 21.912], [5.29, 9.48, 18.238], [5.051, 7.657, 21.913], [4.096, 4.131, 18.202], [10.3, 4.159, 21.91], [10.453, 9.389, 18.438], [2.284, 2.408, 23.668], [4.997, 5.798, 16.245], [8.83, 4.157, 23.303], [6.167, 2.408, 22.205], [7.894, 4.121, 19.533], [9.976, 5.908, 23.726], [7.881, 7.621, 19.605], [1.245, 7.649, 18.115], [5.05, 4.157, 21.912], [2.326, 0.656, 21.713], [6.518, 7.638, 18.134], [0.915, 5.909, 22.2], [2.284, 9.412, 23.673], [3.578, 4.156, 23.301], [7.535, 2.411, 23.682], [7.578, 4.154, 21.719], [6.558, 0.807, 17.995], [2.562, 4.146, 19.607], [10.47, 5.852, 18.304], [7.578, 0.663, 21.719], [1.204, 2.409, 20.034], [7.577, 7.658, 21.718], [4.725, 9.407, 23.724], [3.578, 0.656, 23.298], [8.989, 2.396, 19.79], [6.164, 5.907, 22.202], [9.42, 7.356, 14.164], [3.579, 7.656, 23.302], [7.535, 9.411, 23.673], [6.425, 9.489, 19.977], [2.328, 4.16, 21.714], [4.031, 0.708, 17.898], [8.829, 7.657, 23.302], [9.978, 2.406, 23.723], [10.299, 0.657, 21.908], [8.973, 5.862, 19.778], [1.245, 0.604, 18.186], [4.725, 2.405, 23.727], [3.72, 2.343, 19.9], [3.759, 9.384, 19.666], [2.615, 0.627, 19.598], [7.535, 5.909, 23.675], [4.068, 7.754, 17.692], [9.263, 4.098, 17.965], [2.327, 7.658, 21.718], [0.915, 9.408, 22.198], [8.83, 0.657, 23.303], [1.153, 0.048, 14.454], [3.716, 8.056, 12.027], [7.587, 6.171, 15.49], [7.617, 6.202, 12.558], [9.213, 7.671, 18.025], [8.845, 0.02, 14.946], [0.004, 9.385, 16.385], [3.244, 0.263, 14.914], [6.549, 4.508, 15.763], [4.816, 7.679, 15.55], [1.087, 7.86, 15.064], [1.234, 9.38, 20.095], [0.085, 5.967, 16.22], [8.008, 1.565, 16.162], [8.255, 3.64, 15.14], [9.481, 5.259, 14.834], [3.215, 8.476, 14.933], [9.176, 0.585, 18.072], [4.134, 10.06, 12.884], [8.265, 8.421, 15.989]]}, "structure_after_r2SCAN": {"cell_angstrom": [10.5, 10.5, 29.0], "elements": "Si O O O O O O O O O Si O Si O O Si Si Si O O O O Si O O O O O Si O O Si O O O Si Si O O O O O O O O Si O Si O O Si Si Si O Si Si Si Si O O Si O O Si O O O Si O O Si O O O Hf Hf Hf O O Hf Hf O O O O Hf O O O Hf O O Hf O O O Hf O O Hf Hf Hf O Hf O O O O Hf O Hf O O O Hf Hf O O O O Hf O Hf O Hf O O O O Hf O O O O O O O Hf O O O O Hf Hf O Zr O O O O O Ca Zr Zr Ca O O Ca O Zr O O O Ca", "tags": "10111111100010110000100100100100111111000100100010111111100011001100011121121111111122221112121212122121122122222111212221212212122211211121122211111111111111111111", "positions_angstrom": [[6.113, 5.671, 12.338], [1.604, 3.578, 8.683], [9.074, 1.674, 9.559], [0.503, 2.576, 10.925], [5.267, 6.902, 13.048], [8.112, 9.819, 10.042], [6.63, 0.462, 12.078], [5.616, 5.208, 10.866], [5.128, 8.869, 10.742], [5.848, 6.997, 9.046], [1.526, 3.075, 7.15], [8.261, 9.441, 5.419], [10.137, 1.241, 10.703], [1.726, 1.472, 7.085], [10.017, 7.085, 11.673], [8.761, 7.32, 12.633], [8.939, 3.014, 6.065], [4.393, 4.19, 7.092], [9.164, 0.213, 7.542], [5.529, 4.785, 6.034], [4.429, 0.809, 10.519], [5.599, 0.946, 6.248], [9.341, 0.075, 5.924], [5.98, 8.959, 15.894], [7.541, 5.536, 7.603], [2.897, 3.779, 6.487], [4.607, 2.074, 12.706], [0.413, 10.182, 5.663], [8.28, 0.438, 8.863], [2.353, 6.596, 12.847], [4.138, 5.215, 8.325], [7.196, 8.347, 6.051], [0.595, 4.694, 13.316], [8.024, 8.735, 12.417], [0.496, -0.032, 10.157], [10.534, -0.019, 15.156], [1.265, 9.23, 9.476], [5.891, 4.376, 13.346], [1.435, 9.415, 7.903], [3.192, 10.084, 6.014], [8.231, 4.339, 5.362], [9.258, 0.663, 11.951], [5.116, 2.912, 7.788], [6.744, 0.899, 8.577], [8.536, 6.8, 9.648], [7.1, 5.345, 6.044], [7.702, 2.66, 7.089], [7.386, 6.855, 8.547], [2.741, 9.265, 10.189], [7.171, 6.848, 5.364], [1.07, 3.916, 10.175], [4.734, 5.989, 9.66], [5.008, 0.651, 12.033], [0.001, 5.125, 9.949], [4.276, 9.854, 9.816], [10.07, 6.664, 10.13], [7.981, 10.17, 11.657], [1.708, 10.411, 6.646], [7.702, 8.119, 7.581], [9.097, 1.572, 5.273], [4.61, 3.326, 13.692], [3.247, 4.183, 13.581], [4.488, 10.1, 8.243], [6.295, 1.896, 7.386], [0.585, 7.766, 9.53], [10.579, 1.462, 15.926], [5.653, 8.899, 6.069], [4.717, 10.113, 6.634], [10.487, 3.394, 6.576], [2.207, 4.445, 11.192], [2.072, 4.994, 12.729], [3.621, 6.747, 10.502], [4.968, 5.577, 23.443], [1.426, 5.562, 19.744], [5.324, 5.667, 18.118], [6.407, 9.08, 21.917], [10.716, 2.052, 17.985], [6.794, 3.66, 17.532], [1.477, 3.783, 17.821], [8.083, 0.33, 19.346], [2.79, 7.407, 19.287], [5.109, 2.792, 15.139], [6.658, 2.136, 19.747], [6.664, 5.459, 19.688], [2.526, 5.579, 23.392], [1.156, 2.079, 21.912], [10.219, 9.079, 23.443], [5.292, 0.33, 21.626], [3.913, 5.728, 19.504], [5.329, 2.077, 18.192], [9.19, 9.055, 19.636], [10.541, 7.329, 21.629], [5.499, 9.188, 17.998], [5.293, 7.328, 21.63], [4.31, 3.829, 17.956], [10.542, 3.83, 21.627], [10.661, 9.076, 18.166], [2.526, 2.079, 23.385], [5.159, 5.522, 16.02], [9.073, 3.828, 23.02], [6.41, 2.079, 21.922], [8.12, 3.799, 19.254], [10.219, 5.578, 23.443], [8.102, 7.301, 19.332], [1.455, 7.34, 17.826], [5.292, 3.828, 21.629], [2.568, 0.327, 21.43], [6.711, 7.346, 17.875], [1.158, 5.58, 21.917], [2.526, 9.083, 23.39], [3.82, 3.826, 23.018], [7.777, 2.082, 23.399], [7.82, 3.824, 21.436], [6.756, 0.484, 17.736], [2.781, 3.834, 19.33], [10.69, 5.538, 18.03], [7.82, 0.334, 21.436], [1.44, 2.076, 19.743], [7.819, 7.329, 21.435], [4.967, 9.078, 23.441], [3.82, 0.327, 23.015], [9.224, 2.081, 19.505], [6.407, 5.578, 21.919], [9.478, 7.153, 14.064], [3.821, 7.327, 23.019], [7.777, 9.082, 23.39], [6.658, 9.17, 19.708], [2.57, 3.83, 21.431], [4.216, 0.406, 17.583], [9.072, 7.328, 23.019], [10.221, 2.077, 23.44], [10.541, 0.328, 21.625], [9.201, 5.538, 19.499], [1.469, 0.285, 17.877], [4.968, 2.076, 23.444], [3.952, 2.017, 19.626], [3.985, 9.094, 19.41], [2.823, 0.32, 19.314], [7.777, 5.58, 23.392], [4.237, 7.462, 17.464], [9.466, 3.779, 17.664], [2.57, 7.328, 21.435], [1.157, 9.079, 21.915], [9.073, 0.328, 23.02], [1.287, -0.249, 14.181], [3.759, 8.009, 12.098], [7.749, 5.879, 15.372], [7.687, 6.078, 12.43], [9.42, 7.358, 17.76], [8.975, -0.245, 14.729], [0.167, 9.107, 16.124], [3.306, 0.047, 14.944], [6.7, 4.222, 15.537], [4.927, 7.412, 15.365], [1.219, 7.582, 14.827], [1.464, 9.069, 19.804], [0.3, 5.655, 15.971], [8.202, 1.325, 15.942], [8.378, 3.366, 14.855], [9.591, 5.009, 14.645], [3.361, 8.256, 14.656], [9.38, 0.262, 17.804], [4.203, 10.009, 12.877], [8.365, 8.183, 15.831]]}, "run_times": ["melt and quench of 2 cells with the learned potential PET-MAD, 64 runs (164 atoms): 1,963 to 5,732 s each on 4 vCPUs (AMD EPYC, Intel Xeon).", "r²SCAN relaxation, 127 runs (164 atoms): 104 to 916 s each on 16 vCPUs (AMD EPYC, Intel Xeon).", "HSE06 single point, 4 runs (164 atoms): 477 to 692 s each on 16 vCPUs (AMD EPYC, Intel Xeon)."]}